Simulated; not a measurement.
{"formula": "Eu2ClF3", "space_group": "P-4m2", "property": "relaxed structure and formation energy", "method": {"name": "r²SCAN", "program": "dft", "known_error": "On oxides and halides in our tests, it missed measured formation enthalpies by 0.07 eV per atom and volumes by 1% on average. Its competing phases and elements may have used any of our builds. Put on one zero, their energies agreed within 0.13 meV per atom in nine of ten, but about one magnetic run in fifty ended in another state."}, "notes": ["The hull is built from a list of measured and predicted phases of these elements, in the same method. Most of those were relaxed by a learned potential and then loosely by DFT, which in a few left the potential's cell as it was.", "A label such as F1 counts that element's sites, in the structure's order.", "The formation energy is relative to distorted bcc Eu (antiferromagnetic in r²SCAN), Cl₂ molecules and F₂ molecules.", "Our list of phases has no other structure of this formula, so none was compared.", "r²SCAN can make the volume of a compound of divalent Eu 5% too small.", "r²SCAN can choose the wrong magnetic order, or give one to a crystal that really has none."], "values": {"formation_energy_eV_per_atom": -3.627, "energy_above_hull_meV_per_atom": 175, "cohesive_energy_eV_per_atom": 5.01, "band_gap_eV": 0.61, "gap_is_direct": true, "least_direct_gap_eV": 0.61, "density_g_per_cm3": 5.71, "volume_Å3_per_atom": 19.21, "magnetic_order": "ferromagnetic", "kind_of_order_is_decided_in_this_method": true, "net_moment_μB_per_formula_unit": 14.0, "dimensions_of_bonding": 3, "is_polar": false, "nearest_neighbours_Å": {"Eu–F": 2.55, "Eu–Cl": 2.77}, "neighbours": {"Eu": "6 F (4 at 2.55 and 2 at 2.77 Å) and 2 Cl at 2.77 Å [EuF₆Cl₂ cube]", "Cl": "4 Eu at 2.77 Å", "F1": "4 Eu at 2.77 Å", "F2": "4 Eu at 2.55 Å", "F3": "4 Eu at 2.55 Å"}, "lowest_mixture_of_other_formulas": [{"formula": "Eu7Cl2F12", "space_group": "P-6", "share_of_atoms": 0.7, "formation_energy_eV_per_atom": -3.932, "structure_is_from": "the Materials Project"}, {"formula": "EuClF", "space_group": "P4/nmm", "share_of_atoms": 0.3, "formation_energy_eV_per_atom": -3.501, "structure_is_from": "the Materials Project"}], "energy_above_that_mixture_meV_per_atom": 175}, "structure": {"cell": {"a": 4.328, "c": 6.153}, "sites": [["Eu", "2g", 0, 0.5, 0.2797], ["Cl", "1a", 0, 0, 0], ["F", "1b", 0.5, 0.5, 0], ["F", "1c", 0.5, 0.5, 0.5], ["F", "1d", 0, 0, 0.5]], "relaxed_in": "r²SCAN", "before_relaxation": {"source": "a calculated one from the Open Quantum Materials Database", "space_group": "P-4m2", "cell": {"a": 4.091, "c": 5.814}, "sites": [["Eu", "2g", 0, 0.5, 0.2845], ["Cl", "1a", 0, 0, 0], ["F", "1b", 0.5, 0.5, 0], ["F", "1c", 0.5, 0.5, 0.5], ["F", "1d", 0, 0, 0.5]]}}, "notes_on_the_results": {"notes": ["DFT reaches this structure both by itself and after a learned potential has taken the relaxation's first steps. No distortion of lower symmetry was looked for, except any that an order of spins or orbitals brings, so the crystal may be unstable against one.", "Through its 2 Cl and 6 F, Eu shares edges with 12 Eu.", "The band gap is direct, at Γ. Both edges of the gap belong to the majority spin. The valence bands are as high at a point near k = (0.18, 0.18, 0), to within 0.01 eV. r²SCAN puts europium's filled 4f states too high, so the real gap may be much wider than r²SCAN's. Here k is in the reciprocal axes of the conventional cell."]}, "run_times": {"relaxation_and_ground_state": ["The learned potential PET-OMat, first guess at the structure, which DFT may not use (6 atoms): 8 s on 4 vCPUs (AMD EPYC).", "r²SCAN single point, 16 runs (spin-polarised): from 10 s (6 atoms, 72 k-points) to 44 s (12 atoms, 216 k-points) on 4 vCPUs (Intel Xeon), summing to 6.3 min.", "r²SCAN single point, 2 runs (24 atoms, spin-polarised): 8 s (32 k-points, light settings) and 43 s (108 k-points) on 16 vCPUs.", "r²SCAN relaxation, 2 runs (6 atoms, spin-polarised): 21 s (150 k-points, 5 steps) and 35 s (96 k-points, 6 steps) on 4 vCPUs (Intel Xeon).", "r²SCAN single point with band energies (6 atoms, 432 k-points, bands at 124 k-points, spin-polarised): 20 s on 16 vCPUs (Intel Xeon).", "r²SCAN single point with band energies (6 atoms, 432 k-points, bands at 26 k-points, spin-polarised): 40 s on 4 vCPUs (Intel Xeon).", "Together these used 51 vCPU-minutes."]}}